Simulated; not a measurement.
{"formula": "Ca4V2O9", "space_group": "P-3c1", "property": "surface energy and band edges", "of": {"face": "(0 0 0 1)", "termination": "Ca, with 3 O at 0.86 Å beneath it as cut"}, "method": {"name": "r²SCAN on a slab, with HSE06 for the band edges that are marked so", "program": "dft", "known_error": "In our tests on ten faces, ionisation energies were on average 0.4 eV off in HSE06 and 0.8 in r²SCAN, and up to 1.1 and 1.7 too low (MgO), and seven faces' affinities 0.3 and 0.4 eV off on average, and up to 0.9 and 1.2; the surface energy is untested."}, "notes": ["The cut breaks 22.9 Ca–O (2.51 Å) bonds per nm², for the two new faces together.", "The slab is bare and stoichiometric. A learned potential (PET-OMat) chose its cut and starting positions, from which r²SCAN relaxed it, with its middle held. A reconstruction may have been missed.", "The remaining notes are on the crystal's structure and ground state.", "In our tests on thirteen oxides of pentavalent V, the gap in r²SCAN was from 13% narrower than the measured one to 30% wider, and more often wider."], "values": {"surface_energy_J_per_m2": 0.72, "ionisation_energy_eV": 3.73, "electron_affinity_eV": 1.36, "ionisation_energy_hse06_eV": 4.52, "electron_affinity_hse06_eV": 0.87, "gap_at_face_eV": 2.36, "tensile_surface_stress_averaged_over_directions_N_per_m": -1.4, "outer_atoms_move_out_from_slab_middle_A": {"Ca": -0.39}}, "structure": {"cell": {"a": 5.496, "c": 14.283}, "sites": [["Ca", "4d", "1/3", "2/3", 0.0305], ["Ca", "4d", "1/3", "2/3", 0.3034], ["V", "4c", 0, 0, 0.1477], ["O", "6f", 0.2563, 0, 0.25], ["O", "12g", 0.0434, 0.3079, 0.9093]], "relaxed_in": "r²SCAN", "starting_structure": "a guess, made by putting other elements into a known structure and scaling its cell", "slab": {"atoms": 60, "thickness_A": 28.6, "surface_cell": {"a": 5.5, "b": 5.5, "gamma": 120.0}}}, "ground_state": {"method": "r²SCAN", "program": "dft", "energy_above_hull_meV_per_atom": 125, "magnetic_order": "none"}, "run_times": {"this_property": ["The learned potential PET-OMat, first guess at the structure, which DFT may not use (30 atoms): 8 s on 4 vCPUs (AMD EPYC).", "The learned potential PET-OMat, screening and relaxations of candidate slabs, 4 runs: from 3.0 min (at most 128 atoms, 1 face) to 11 min (at most 200 atoms, 3 faces) on 16 vCPUs, summing to 28 min.", "r²SCAN relaxation in a fixed cell, 7 runs (cell with vacuum): from 9 s (30 atoms, 9 k-points, 7 steps) to 1.8 min (150 atoms, 3 k-points, 12 steps) on 16 vCPUs, summing to 6.2 min.", "r²SCAN single point, 5 runs (30 atoms): from 13 s (32 k-points) to 35 s (56 k-points) on 4 vCPUs (AMD EPYC), summing to 1.8 min.", "r²SCAN single point, 7 runs (cell with vacuum): from 9 s (60 atoms, 16 k-points) to 2.0 min (150 atoms, 8 k-points) on 16 vCPUs (AMD EPYC), summing to 6.0 min.", "r²SCAN single point with band energies, 3 runs (cell with vacuum): from 21 s (60 atoms, 16 k-points, bands at 14 k-points) to 3.8 min (150 atoms, 8 k-points, bands at 22 k-points) on 16 vCPUs (AMD EPYC), summing to 7.2 min.", "r²SCAN single point with band energies (30 atoms, 36 k-points, bands at 1 k-point): 10 s on 4 vCPUs (AMD EPYC).", "HSE06 single point with band energies (30 atoms, 36 k-points, bands at 1 k-point): 36 s on 16 vCPUs (AMD EPYC).", "HSE06 single point, 2 runs (cell with vacuum): 19 s (30 atoms, 9 k-points) and 86 s (90 atoms, 3 k-points) on 16 vCPUs (AMD EPYC).", "Together these used 13 vCPU-hours.", "These runs were for 4 cuts of its faces together."]}}